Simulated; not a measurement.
{"formula": "TiCl4", "space_group": "P2_1/c", "property": "band gap", "method": {"name": "HSE06, without phonons or spin–orbit coupling, but for the values that name the coupling", "program": "dft", "known_error": "In our tests on crystals of molecules or rare-gas atoms, HSE06's gap was 2 to 4.6 eV narrower than our G₀W₀'s and 3.8 narrower than one measured band gap, though 0.3 above one edge of absorption."}, "notes": ["HSE06's band edges were sought on its k-mesh, at points where the ground state's bands lie at or near their edges, and where its own levels pointed to a narrower gap. So a place that symmetry doesn't fix is usually taken from those bands, and is only rough.", "Coordinates of k are in the reciprocal axes of the conventional cell.", "The remaining notes are on the crystal's structure and ground state.", "A real form can lie above another if it is made at high pressure or temperature. DFT can also misrank two forms, as r²SCAN puts rutile above anatase, and hcp Co above bcc."], "caution": "The crystal's structure or ground state is in some doubt; see the notes after the results.", "structure": {"cell": {"a": 9.558, "b": 6.406, "c": 9.577, "beta": 102.05}, "sites": [["Ti", "4e", 0.25, 0.0786, 0.3698], ["Cl", "4e", 0.0676, 0.0767, 0.1911], ["Cl", "4e", 0.1916, 0.581, 0.0495], ["Cl", "4e", 0.311, 0.1009, 0.9274], ["Cl", "4e", 0.427, 0.5832, 0.8065]], "relaxed_in": "r²SCAN+rVV10", "starting_structure": "a measured one from the Crystallography Open Database"}, "values": {"band_gap_eV": 4.63, "gap_type": "indirect", "valence_top_at": "near k = (0.39, 0, 0.23)", "conduction_bottom_at": "near k = (0, 0.43, 0)", "least_direct_gap_eV": 4.66, "least_direct_gap_at": "near k = (0, 0.43, 0)", "band_gap_with_spin_orbit_eV": 4.62}, "ground_state": {"method": "r²SCAN+rVV10", "program": "dft", "energy_above_hull_meV_per_atom": 12, "band_gap_eV": 3.61, "magnetic_order": "none"}, "notes_on_the_results": {"notes": ["The gap with spin–orbit coupling is HSE06's, less the 0.01 eV that the coupling takes from the gap in r²SCAN on this structure.", "The remaining notes are on the crystal's structure and ground state.", "The crystal lies 12 meV per atom above another structure of this formula, one built by analogy with a form of TiI₄, in space group C2/c."]}, "run_times": {"this_property": ["HSE06 single point with band energies (20 atoms, 12 k-points, bands at 11 k-points): 36 s on 16 vCPUs (AMD EPYC).", "r²SCAN single point (20 atoms, 18 k-points): 11 s on 4 vCPUs (AMD EPYC).", "r²SCAN single point (20 atoms, 72 k-points): 6 s on 16 vCPUs (AMD EPYC).", "r²SCAN single point with band energies, 3 runs (20 atoms, 18 k-points): from 5 s (bands at 20 k-points) to 16 s (bands at 63 k-points) on 16 vCPUs (AMD EPYC), summing to 37 s.", "r²SCAN single point with band energies (20 atoms, 18 k-points, bands at 5 k-points): 14 s on 4 vCPUs (AMD EPYC).", "r²SCAN+SOC single point with band energies (20 atoms, 18 k-points, with a search for the band edges over many further k-points): 25 s on 16 vCPUs (AMD EPYC).", "Together these used 29 vCPU-minutes.", "Of these, the runs added for a study of the band edges with spin–orbit coupling (methods run: r²SCAN, r²SCAN+SOC) used 20 vCPU-minutes.", "A calculation may also rest on runs that weren't added for it."]}}